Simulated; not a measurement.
{"what": "Modifying a surface, as before an etch: added Cl, on bare Ag(111)", "coverage": "4 Cl atoms in the cell, which is 4.6 per nm², or 1/3 for each (1×1) cell of the unreconstructed face", "series": "The coverage changes, through 1, 3, 4, 6, 9, 12 and 18 in the cell.", "method": "Plane-wave PAW DFT in our DFT code, with a smooth cutoff centred on 570 eV, a shifted 4×4 mesh, a dipole correction, and Gaussian smearing of 0.2 eV, extrapolated to zero. Slabs and gases were relaxed in r²SCAN+rVV10. RPBE and rev-vdW-DF2 are single points on the r²SCAN+rVV10 structures and lattice, and of those only rev-vdW-DF2 has dispersion. The cell keeps the untreated lattice, so a modified layer can be strained. Energies have no zero-point, thermal or spin–orbit terms, and none is a barrier. Each slab's energy had a search for lower electronic states, spin-polarised ones included. Each gas is the lowest of a few shapes, in each functional's own lowest spin, which needn't be the measured ground state.", "starting_surface": "Ag₆₀, over 86.3 Å². The slab was cut from the bulk crystal, with 5 atomic layers. The lowest 2 are held at the bulk's places.", "search": "Basin hopping with short anneals, on the learned potentials PET-MAD-XS and PET-MAD-S (1.6), which have no spin, tried 10,363 structures, with the added atoms on the surface, in its bonds and beneath it. The lowest structures with other added elements were also tried here, first on a learned potential. The structure shown was missed by this coverage's own search, and made from the lowest with another element in the added one's place. The surface's own atoms could move, but none was added or lost. A structure didn't count if a molecule had come off, if two like added atoms had bonded, if one lay among the held atoms, or if it stood over 6 Å above the starting top. DFT calculated 16 of them and relaxed 10, with PET-MAD-S choosing the optimiser's steps. DFT ranked them without spin, apart from the few that had a search for lower states. The lowest in this cell needn't be the real surface's form, nor one that it can reach.", "known_errors": "This kind's check against measurements passed for structures, and missed for energies and levels. In r²SCAN+rVV10, 25 bond lengths of adatoms on metals, Si and Ge were off by a mean 1.3% (0.03 Å), and the commonest site was right in all 30 layers, though for I on Ni(100) the lowest structure was a rebuilt one, and not the measured overlayer. It overbound H, O, Cl and I on metals by a mean 12% of the bond to the free atom (0.41 eV in 14 cases, against a mark of 8%), and by 28% in the four with a halogen. On those 14, rev-vdW-DF2 erred by 12% and RPBE by 5%. They take the lowest calculated coverage, which can be below the measured one. In r²SCAN+rVV10, eight changes of a work function, ionisation energy or electron affinity were off by a mean 38% (0.51 eV, against a mark of 25%), and 11 of 12 measured signs were right. The largest error was 87% (2.6 eV), for O on diamond, where the search found a rebuilt layer that the real surface needn't have. Against nine measured enthalpies of reactions among main-group gases, the bare electronic energies were off by a mean 2% (0.16 eV) in r²SCAN+rVV10, 8% in RPBE, 5% in rev-vdW-DF2 and 2% in HSE06. Against four of tungsten's fluorides, which also lack spin–orbit coupling, r²SCAN+rVV10 overbound by a mean 7% (0.9 eV). Removal energies haven't been checked against measurements, and aren't etch rates. They can jump by several eV between coverages, with how well the hole heals. Of about 1,600 whose remaining atoms another calculation also reached, a fifth were over 10% lower with the rest in its lowest known form. RPBE's removal energies can be far below the others'. In one test each on Si, TiN and HfO₂, relaxing the slabs in RPBE at its own volume raised them by 1, 5 and 19% (up to 0.65 eV), which closed under a fifth of that difference. A second search, twice as hard and from another seed, ended over 0.05 eV a cell above or below the first in 3 of 78 plain overlayers, and in 33 of 76 rebuilt layers. Those 33 differed by a median 3% of the mean reaction energy (0.04 eV), and four by over 10%. On the same structures and one k-point, VASP differed from our DFT code by a mean 0.7% in both 173 reaction energies (0.01 eV) and 100 removal energies (0.03 eV). ", "lowest_structure_in_r²SCAN+rVV10": "The added atoms lie on the surface, and break none of its back bonds.", "reaction_energies_eV (negative is downhill)": [{"reaction": "1/2 Cl₂(g) → Cl(surface)", "mean_from_the_starting_surface": {"r²SCAN+rVV10": -2.03, "RPBE": -1.27, "rev-vdW-DF2": -1.68}, "methods_on_its_sign": "they agree", "mean_from_3_to_4_in_the_cell": {"r²SCAN+rVV10": -2.03, "RPBE": -1.33, "rev-vdW-DF2": -1.71}}, {"reaction": "Cl(g) → Cl(surface)", "mean_from_the_starting_surface": {"r²SCAN+rVV10": -3.34, "RPBE": -2.56, "rev-vdW-DF2": -3.1}, "methods_on_its_sign": "they agree"}, {"reaction": "HCl(g) → Cl(surface) + 1/2 H₂(g)", "mean_from_the_starting_surface": {"r²SCAN+rVV10": -1.07, "RPBE": -0.36, "rev-vdW-DF2": -0.82}, "methods_on_its_sign": "they agree"}], "taking_off_an_atom": {"about": "The energy to take one atom of the surface into the gas, alone or with ligands from within 5 Å. PET-MAD-S ranked up to 12 unlike atoms that have enough within that reach, mostly with only their own and the nearest others, and DFT relaxed what the easiest of those left behind. That had no further search, so each value is an upper bound on its reaction's energy in this cell. A lone atom was taken from a modified site. Bonds and moves are net changes, since a like atom can drop into the hole. Only these products were tried.", "from_this_surface": [{"leaves_as": "Ag(g)", "its_unpaired_electrons_in_r²SCAN+rVV10": 1, "energy_eV": {"r²SCAN+rVV10": 3.54, "RPBE": 2.23, "rev-vdW-DF2": 3.11}, "methods_on_the_sign": "they agree", "bonds_cut": {"Ag–Ag": 9, "Ag–Cl": 1}, "atoms_tried": 1, "largest_move_of_the_rest_Å": 1.26}, {"leaves_as": "AgCl(g)", "its_unpaired_electrons_in_r²SCAN+rVV10": 0, "energy_eV": {"r²SCAN+rVV10": 3.75, "RPBE": 1.85, "rev-vdW-DF2": 3.16}, "methods_on_the_sign": "they agree", "bonds_cut": {"Ag–Ag": 9, "Ag–Cl": 2}, "its_ligands": "It had 1 of its 1 ligand already.", "atoms_tried": 1, "largest_move_of_the_rest_Å": 0.16, "with_the_rest_in_its_lowest_known_form": {"about": "Another calculation reached a lower structure of the remaining atoms, by taking Ag off the surface with added Cl (3 in the cell). Getting there from this one may take several hops, which weren't calculated.", "energy_eV": {"r²SCAN+rVV10": 3.58, "RPBE": 1.8, "rev-vdW-DF2": 3.02}}}], "from_the_starting_surface": [{"leaves_as": "Ag(g)", "its_unpaired_electrons_in_r²SCAN+rVV10": 1, "energy_eV": {"r²SCAN+rVV10": 3.88, "RPBE": 2.57, "rev-vdW-DF2": 3.41}, "methods_on_the_sign": "they agree", "bonds_cut": {"Ag–Ag": 9}, "atoms_tried": 1, "largest_move_of_the_rest_Å": 0.06}]}, "the_modified_layer": {"about": "All in r²SCAN+rVV10, as means over each group. For the surface's own atoms, two numbers are the values before and after the modification. Bonds are judged by distance. A back bond joins two of the starting surface's atoms, other than H and terminal groups, and counts as broken once it's 25% longer or another atom has gone into it. ICOHP (more negative for a stronger covalent bond, and not a bond energy) and the bond order ICOBI come from our DFT code's own, still provisional projection, and compare only between bonds of the same elements. Bader's charges are left out where their basins are in doubt. Löwdin's depend on the projection, and show only trends.", "added_atoms": [{"atoms": "4 Cl, bonded to 3 Ag, in an fcc hollow", "height_over_those_Å": 1.97, "Bader_charge_e": -0.52, "Löwdin_charge_e": -0.52, "Cl–Ag": {"length_Å": 2.612, "ICOHP_eV": -0.94, "ICOBI": 0.15}}], "lowest_and_highest_added_atom_over_the_starting_top_Å": [1.96, 1.96], "mean_distance_to_the_nearest_like_added_atom_Å": {"Cl": 4.99}, "the_surface's_atoms": [{"atoms": "12 Ag, bonded to 1 Cl of the added atoms", "rise_Å": -0.01, "Bader_charge_e": [-0.02, 0.15], "change_of_Löwdin_charge_e": 0.17, "back_bonds_an_atom": {"before": 9.0, "kept": 9.0}, "kept_back_bonds": {"to": "Ag", "length_Å": [2.881, 2.876], "ICOHP_eV": [-0.62, -0.59], "ICOBI": [0.099, 0.092]}}], "broken_back_bonds_in_the_cell": 0}, "levels_eV": {"work_function_before_and_after": {"r²SCAN+rVV10": [4.5, 5.78], "RPBE": [4.26, 5.55], "rev-vdW-DF2": [4.74, 5.88]}, "its_change": {"r²SCAN+rVV10": 1.28, "RPBE": 1.29, "rev-vdW-DF2": 1.14}}, "other_structures": {"others_that_r²SCAN+rVV10_relaxed_to_within_0.01_to_0.2_eV_a_cell": 9, "some_with_other_sites_or_bonds (which needn't be the next lowest)": [{"r²SCAN+rVV10_energy_above_this_one_eV_a_cell": 0.01, "added_atoms": "2 Cl bonded to 3 Ag, in an fcc hollow; 2 Cl bonded to 3 Ag, in an hcp hollow. Broken bonds of the surface's own: 0."}, {"r²SCAN+rVV10_energy_above_this_one_eV_a_cell": 0.04, "added_atoms": "4 Cl bonded to 3 Ag, in an hcp hollow. Broken bonds of the surface's own: 0."}, {"r²SCAN+rVV10_energy_above_this_one_eV_a_cell": 0.05, "added_atoms": "4 Cl bonded to 3 Ag. Broken bonds of the surface's own: 12. New ones: 12."}]}, "structure": {"about": "Relaxed in r²SCAN+rVV10, in Cartesian Å, and without its 36 deepest atoms.", "cell": [[9.985, 0.0, 0.0], [-4.993, 8.648, 0.0], [0.0, 0.0, 29.0]], "added": ["Cl 2.49 1.43 13.36", "Cl -0.01 5.75 13.36", "Cl 4.99 5.75 13.36", "Cl 7.48 1.43 13.36"], "others": ["Ag 4.20 1.43 11.38", "Ag 1.70 5.75 11.38", "Ag -0.86 7.24 11.38", "Ag 1.63 2.91 11.38", "Ag -3.29 5.75 11.38", "Ag -0.79 1.43 11.38", "Ag 4.13 7.24 11.38", "Ag 6.63 2.91 11.38", "Ag 1.63 8.60 11.38", "Ag -0.86 4.27 11.38", "Ag 4.13 4.27 11.38", "Ag -3.36 8.60 11.38", "Ag 8.32 2.88 9.06", "Ag 0.83 7.20 9.06", "Ag 3.33 2.88 9.06", "Ag -1.68 5.75 9.06", "Ag 0.83 4.30 9.06", "Ag 5.80 1.43 9.06", "Ag 5.82 7.20 9.06", "Ag 3.31 5.75 9.06", "Ag 0.81 1.43 9.06", "Ag -1.67 8.62 9.06", "Ag 3.33 8.62 9.06", "Ag 5.82 4.30 9.06"]}, "run_times": ["r²SCAN+rVV10 relaxation of the starting surface in our DFT code, with other functionals' single points (60 atoms): 1,035 s on 16 vCPUs (AMD EPYC).", "r²SCAN+rVV10 relaxations of a gas in our DFT code, with other functionals' single points, 6 runs (1 to 2 atoms): 29 to 343 s each on 8 vCPUs (AMD EPYC).", "relaxations with the treatment undone, on the learned potential PET-MAD-S (1.6): 62 s on 32 vCPUs (AMD EPYC 9755).", "r²SCAN+rVV10 relaxations of the surfaces that products leave behind, in our DFT code, with other functionals' single points, 2 runs (59 to 62 atoms): 558 to 1,380 s each on 32 vCPUs (AMD EPYC).", "basin hopping on the learned potentials PET-MAD-XS and PET-MAD-S (1.6), 2 runs (64 atoms): 439 to 787 s each on 16 vCPUs (AMD EPYC, Intel Xeon).", "r²SCAN+rVV10 relaxations of a coverage's candidates in our DFT code, with other functionals' single points, 2 runs (64 atoms): 741 to 3,043 s each on 32 vCPUs (AMD EPYC).", "relaxations with a learned potential, and not DFT, 3 runs (64 atoms): 1 s each on one shared H100."]}